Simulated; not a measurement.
{"formula": "UHSe2", "space_group": "R3m", "property": "magnetic ordering temperature, exchange couplings and magnons", "method": {"name": "r²SCAN+rVV10 fit to collinear orders' energies, with a classical Monte Carlo", "program": "The DFT code and UppASD 6.0.2", "known_error": "Our tests had too few crystals with such spins to give its error."}, "notes": ["These values belong to the calculated collinear order, which may well not be the real one, and another order would have others.", "The couplings are from the energies of collinear orders, with the relaxed crystal held. 14 runs were made, in cells of up to 16 atoms. The k-meshes have 60 to 128 points.", "The Curie–Weiss temperature is much rougher than an ordering temperature, and can have the wrong sign where couplings compete.", "With the same couplings, quantum spins S would have mean-field and Curie–Weiss temperatures (S + 1)/S times as large as these classical ones.", "The remaining notes are on the crystal's structure and ground state.", "A partly filled 5f shell has several states in r²SCAN, and a calculation can end in one that is up to 0.1 eV per atom above the lowest, with another gap and another ranking of the magnetic orders.", "The ground state's moments on uranium are the spins alone, without the orbital moments that spin–orbit coupling brings. The real moments on uranium, and their order, may be quite different, or they may vanish.", "r²SCAN puts the filled 5f levels of uranium too high and the empty ones too low, so the real gap may be much wider than r²SCAN's.", "With spin–orbit coupling a gap in r²SCAN+rVV10 is usually too narrow, so it needn't be nearer the real one than the gap without.", "r²SCAN+rVV10 can choose the wrong magnetic order, or give one to a crystal that really has none."], "caution": "Some of these results are doubtful; see the notes after them.", "structure": {"cell": {"a": 3.808, "c": 19.804}, "sites": [["U", "3a", 0, 0, 0], ["H", "3a", 0, 0, 0.3334], ["Se", "3a", 0, 0, 0.5773], ["Se", "3a", 0, 0, 0.7559]], "relaxed_in": "r²SCAN+rVV10", "starting_structure": "a calculated one from the Alexandria database"}, "values": {"neel_temperature_K": null}, "ground_state": {"method": "r²SCAN+rVV10", "program": "dft", "energy_above_hull_meV_per_atom": 89, "magnetic_order": "antiferromagnetic", "kind_of_order_is_decided_in_this_method": false}, "notes_on_the_results": {"notes": ["Because of the f moments of U, none of the figures below is given as a value.", "They are fitted to E = −Σ J e·e over pairs of unit vectors, so a positive J favours parallel spins. There are 4 couplings, out to 7.6 Å, which take in those of longer bonds. Of the couplings, 1 is too small to tell from none, and taken as none. The fit misses the energies by 0.12 meV per spin, where those energies span 24 meV per spin. The spins are U 1.0 μB, by the orders' net moments. Spin–orbit coupling is left out, and the functional describes the f moments of U badly, so what follows may be far from the truth.", "The chief couplings in meV, each with the first atom's number of such neighbours and how their spins lie: U–U +5.57 (6 at 3.81 Å, parallel), +0.35 (6 at 6.60 Å, parallel), −0.09 (6 at 6.96 Å, opposed).", "All of one atom's couplings add up to: U +36.1 meV. In such a sum each counts as positive where it favours this order. In the model, parallel spins lie 0.55 meV per spin above this order, with the structure held.", "In the model this order is stable against every small turn, so no spiral, canting or other order lies lower.", "In a classical Monte Carlo (UppASD) it orders at 83 K, against 140 K in mean field. In one direction its order has next to no stiffness, since its layers or chains are hardly coupled or since couplings cancel, and a lone layer or chain of such spins never quite orders. So the Monte Carlo's figure is only an estimate: the temperature at which the order spreads across the finite sample that was simulated, or across one of its layers. Whether and where the real crystal orders would depend on its anisotropy and on quantum fluctuations, which are left out. The Curie–Weiss temperature is +135 K for these classical spins.", "Magnons, by UppASD's linear spin-wave theory without anisotropy: their band is 101 meV wide, and long waves travel at 3.9 km/s in the fastest direction and 1.1 in the slowest.", "The remaining notes are on the crystal's structure and ground state.", "The magnetic order is undecided, since the lowest states are too close to rank with confidence."]}, "run_times": {"this_property": ["r²SCAN+rVV10 single point, 6 runs (8 atoms, spin-polarised): from 16 s to 37 s (both of those: 128 k-points) on 4 vCPUs (Intel Xeon), summing to 2.9 min.", "r²SCAN+rVV10 single point, 8 runs (16 atoms, spin-polarised): from 17 s to 36 s (both of those: 60 k-points) on 16 vCPUs (Intel Xeon), summing to 3.6 min.", "UppASD, classical Heisenberg Monte Carlo temperature scan with the model's ground state and spin waves (2 spins and 18 couplings per cell, supercells of some thousands of spins): 48 s on 16 vCPUs (AMD EPYC).", "Together these used 83 vCPU-minutes."]}}